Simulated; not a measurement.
{"reaction": "In(OtBu) → In(OH) + Me2C=CH2", "what": "Loss of an alkene from OtBu in (tert-butoxo)indium, in the gas", "ligands": {"OtBu": "tert-butoxo", "OH": "hydroxo"}, "about": "Each species is calculated as one uncharged molecule in vacuum, in its lowest form found, whatever its form in a real solid, liquid or vapour. Molecules are chosen to fill series, and some have never been made.", "series": ["Loss of an alkene from OtBu in M(OtBu), in the gas", "Loss of an alkene from X in InX, in the gas"], "method": {"program": "The DFT code, in Gaussian basis sets, with all electrons and scalar relativity (X2C).", "structures": "Shapes, conformers and spins were searched with the learned potential OrbMol-v2. The lowest few of each spin were then relaxed in PBE0-D3(BJ), which also gave the harmonic vibrations. That used x2c-TZVPPall on C and H, and the energies' basis on other atoms.", "energies": "Single points on those structures, each with a search for lower electronic states, in x2c-TZVPPall (quadruple zeta from K on) with added diffuse functions, and with no counterpoise correction. Open shells are unrestricted, and so is a singlet where that lowers it. Each species has the spin that is lowest in ωB97M-V, which is the main method. ωB97M(2) is a double hybrid.", "CCSD(T)": "On restricted Hartree–Fock orbitals, in x2c-TZVPPall, plus MP2's change on going to x2c-QZVPPall with added diffuse functions. Hf to Hg instead have cc-pwCVTZ-PP and cc-pwCVQZ-PP, with core potentials. The valence is correlated, with any shells just under it, and the rest is frozen. It isn't extrapolated to a complete basis.", "thermal_terms": "An ideal gas at 1 bar, of rigid rotors with PBE0-D3(BJ)'s unscaled harmonic vibrations. The entropy of modes under about 100 cm⁻¹ is damped by Grimme's formula. Only one conformer counts, so entropies and free energies of floppy molecules are rough. All the methods share these terms, and the spin–orbit shift.", "charges_and_bond_orders": "Intrinsic charges and spin populations come from the DFT code's own form of intrinsic atomic orbitals, and bond orders are Wiberg–Mayer indices in similar orbitals.", "spin_orbit_coupling": "Its shift is that of self-consistent two-component PBE0, in a triple-zeta basis with spin–orbit core potentials on heavy atoms. A light degenerate radical has its first-order lowering instead, and a free F, Cl or Br atom has its hydride's shift plus that lowering (an atom's from the DFT code's built-in PBE atom)."}, "check_against_measurements": "This kind of step is unchecked, as the check had no such case. On 16 measured enthalpies of reductive elimination (of H2, CH4, SiH4 or a halogen, mostly from groups 13 and 14), ωB97M-V is off by a mean of 11 kJ/mol (3.7%), and passes the marks that were set beforehand.", "check_of_the_search": "Of 139 random reactions that were searched again, with 2.5 times the effort and other random starts, 0 of 263 species and 2 of 32 saddles came out over 4 kJ/mol lower. The largest fall in a barrier was 41 kJ/mol (13%). The reaction enthalpies moved by a mean of 0.1 kJ/mol (0.04%). That leaves out 1 whose repeat hadn't ended.", "products_less_reactants": {"enthalpy_at_298_K_kJ_per_mol": {"ωB97M-V": 58.2, "PBE0-D3(BJ)": 65.5, "r²SCAN-D4": 63.5, "ωB97M(2)": 62.6, "CCSD(T)": 59.5}, "agreement": "The 5 values agree on its sign. They span 7 kJ/mol, or 12% of ωB97M-V's.", "its_parts_kJ_per_mol": {"ωB97M-V electronic energy": 68.5, "spin–orbit shift": 0.0, "PBE0-D3(BJ) zero-point energy": -13.3, "heating to 298 K": 3.1}, "PBE0-D3(BJ)_entropy_at_298_K_J_per_mol_K": 164, "ωB97M-V_Gibbs_energy_at_1_bar_kJ_per_mol": {"298 K": 9, "500 K": -26, "700 K": -61}, "D3(BJ)_dispersion's_part_of_PBE0's_value_kJ_per_mol": 12.4}, "barrier": {"path": "One step, in the reactant's spin, in which a hydrogen moves from the alkyl group's second carbon to the ligand's donor atom, whose bond to that group breaks. No other mechanism was searched, and one may be faster.", "search": "It's the lowest found in 16 tries with the learned potential OrbMol-v2, refined in PBE0-D3(BJ). It was followed downhill to both sides in PBE0-D3(BJ) too.", "check_against_measurements": "This kind of step is unchecked, as the check had no such case. A check on 9 measured activation energies (of β-hydride elimination from alkyls of B, Al and Ga, and of the decay of SiH4, Si2H6 and GeH4) missed its marks, as only 5 gave a saddle in PBE0. With ωB97M-V added for such saddles, 9 of the same cases give one, and ωB97M-V is off by a mean of 10 kJ/mol (6.3%), and most on Si2H6, whose saddle lies under its products. Its changes between like molecules are 83% off, and too few are clear for a verdict.", "from_the_separate_reactants_to_the_saddle_without_tunnelling": {"enthalpy_at_298_K_kJ_per_mol": {"ωB97M-V": 257.5, "PBE0-D3(BJ)": 250.0, "r²SCAN-D4": 240.2, "ωB97M(2)": 258.4, "CCSD(T)": 260.3}, "agreement": "The 5 values agree on its sign. They span 20 kJ/mol, or 8% of ωB97M-V's.", "its_parts_kJ_per_mol": {"ωB97M-V electronic energy": 277.6, "spin–orbit shift": -0.2, "PBE0-D3(BJ) zero-point energy": -20.9, "heating to 298 K": 0.9}, "PBE0-D3(BJ)_entropy_at_298_K_J_per_mol_K": 9, "ωB97M-V_Gibbs_energy_at_1_bar_kJ_per_mol": {"298 K": 255, "500 K": 253, "700 K": 251}, "D3(BJ)_dispersion's_part_of_PBE0's_value_kJ_per_mol": 0.3}, "saddle_in_PBE0-D3(BJ)": {"imaginary_wavenumber_cm⁻¹": 1823, "breaking": [{"bond": "C–H", "length_Å": 1.459, "order": 0.36}, {"bond": "O–C", "length_Å": 1.799, "order": 0.51}], "forming": [{"bond": "O–H", "length_Å": 1.189, "order": 0.43}], "moving_hydrogen's_intrinsic_charge_e": 0.34, "centre's_intrinsic_charge_e": 0.5, "atoms_Å": "In 0.000 0.000 0.000; C -2.396 -2.834 -2.361; C -2.570 -1.410 -2.338; C -2.137 -0.617 -3.534; C -3.730 -0.843 -1.576; O -1.201 -1.153 -1.199; H -1.988 -3.270 -3.267; H -1.374 -2.297 -1.470; H -3.140 -3.434 -1.848; H -2.003 0.440 -3.301; H -2.910 -0.701 -4.305; H -1.208 -1.012 -3.942; H -3.887 -1.393 -0.649; H -3.594 0.214 -1.346; H -4.631 -0.946 -2.188"}}, "rates": {"method": "Transition-state theory for this one path, with no tunnelling or recrossing. It's capped where the step or its reverse would outrun the collisions of hard spheres 5 Å across. It's the forward rate alone, in the high-pressure limit, so a small molecule at a reactor's pressure can be far slower, and a surface far faster. The rates aren't checked against measurements, and an error of 10 kJ/mol changes one 8-fold at 300 °C. The methods share their entropies, whose error can be tenfold too, and isn't in the spread.", "200 °C": {"log10_of_the_rate_per_s": {"ωB97M-V": -15.0, "PBE0-D3(BJ)": -14.1, "r²SCAN-D4": -13.0, "ωB97M(2)": -15.0, "CCSD(T)": -15.3}, "spread_across_methods_in_powers_of_ten": 2.2, "in_ωB97M-V": {"set_by": "the saddle", "ΔH_kJ_per_mol": 258, "log10_of_the_prefactor_of_exp(−ΔH/RT)_per_s": 13.6}}, "300 °C": {"log10_of_the_rate_per_s": {"ωB97M-V": -9.9, "PBE0-D3(BJ)": -9.2, "r²SCAN-D4": -8.3, "ωB97M(2)": -10.0, "CCSD(T)": -10.1}, "spread_across_methods_in_powers_of_ten": 1.8, "in_ωB97M-V": {"set_by": "the saddle", "ΔH_kJ_per_mol": 259, "log10_of_the_prefactor_of_exp(−ΔH/RT)_per_s": 13.7}}, "400 °C": {"log10_of_the_rate_per_s": {"ωB97M-V": -6.3, "PBE0-D3(BJ)": -5.7, "r²SCAN-D4": -5.0, "ωB97M(2)": -6.4, "CCSD(T)": -6.5}, "spread_across_methods_in_powers_of_ten": 1.6, "in_ωB97M-V": {"set_by": "the saddle", "ΔH_kJ_per_mol": 259, "log10_of_the_prefactor_of_exp(−ΔH/RT)_per_s": 13.8}}}, "species": [{"species": "In(OtBu)", "name": "(tert-butoxo)indium", "formula": "C4H9InO", "spin": "singlet", "spins_tried": ["singlet", "triplet"], "starts_relaxed": {"by the learned potential": 30, "by DFT, until clearly higher": 3}, "in_PBE0-D3(BJ)": {"bonds_to_the_centre": [{"ligand": "OtBu", "count": 1, "distances_Å": {"In–O": 2.012}, "bond_order": 0.87, "relaxed_force_constant_N_per_m": 211, "ligand's_intrinsic_charge_e": -0.5}], "centre's_charge_e": {"intrinsic": 0.49, "Bader": 0.7}, "dipole_moment_D": 1.42, "highest_filled_level_eV": -6.63, "orbital_gap_eV": 5.3, "zero_point_energy_kJ_per_mol": 326.1, "entropy_at_298_K_J_per_mol_K": 382, "strongest_harmonic_infrared_bands_[cm⁻¹,km/mol]": [[1023, 193], [1229, 228], [3042, 50], [3122, 107], [3131, 58]], "atoms_Å": "In 0.000 0.000 0.000; C -2.622 -2.998 -1.340; C -2.676 -1.482 -1.168; C -2.481 -0.802 -2.520; C -4.021 -1.075 -0.573; O -1.663 -1.098 -0.283; H -1.658 -3.292 -1.758; H -2.737 -3.484 -0.370; H -3.412 -3.354 -2.004; H -2.509 0.285 -2.401; H -3.260 -1.084 -3.233; H -1.514 -1.082 -2.946; H -4.150 -1.541 0.404; H -4.059 0.009 -0.442; H -4.852 -1.376 -1.216"}}, {"species": "In(OH)", "name": "hydroxoindium", "formula": "HInO", "spin": "singlet", "spins_tried": ["singlet", "triplet"], "starts_relaxed": {"by the learned potential": 14, "by DFT, until clearly higher": 6}, "in_PBE0-D3(BJ)": {"bonds_to_the_centre": [{"ligand": "OH", "count": 1, "distances_Å": {"In–O": 2.022}, "bond_order": 0.86, "relaxed_force_constant_N_per_m": 235, "ligand's_intrinsic_charge_e": -0.54}], "centre's_charge_e": {"intrinsic": 0.55, "Bader": 0.71}, "dipole_moment_D": 1.95, "highest_filled_level_eV": -6.8, "orbital_gap_eV": 5.38, "zero_point_energy_kJ_per_mol": 29.4, "entropy_at_298_K_J_per_mol_K": 256, "strongest_harmonic_infrared_bands_[cm⁻¹,km/mol]": [[456, 91], [547, 93], [3920, 34]], "atoms_Å": "In 0.000 0.000 0.000; O -0.841 1.158 -1.429; H -0.394 1.818 -1.960"}}, {"species": "Me2C=CH2", "name": "isobutene", "formula": "C4H8", "smiles": "C=C(C)C", "spin": "singlet"}], "run_times": ["search over shapes, conformers and spins, with the learned potential OrbMol-v2, 3 runs (3 to 15 atoms): 10 to 34 s each on 4 vCPUs (AMD EPYC, Intel Xeon).", "PBE0-D3(BJ) relaxations and vibrations, in the DFT code (15 atoms): 265 s on 8 vCPUs (AMD EPYC).", "single points in four functionals, with PBE0's charges and bond orders, in the DFT code, 2 runs (15 atoms): 103 s each on 8 vCPUs (AMD EPYC).", "PBE0-D3(BJ) relaxations and vibrations, in the DFT code, 2 runs (3 to 12 atoms): 16 to 111 s each on 4 vCPUs (AMD EPYC).", "single points in four functionals, with PBE0's charges and bond orders, in the DFT code, 2 runs (3 to 12 atoms): 49 to 53 s each on 4 vCPUs (AMD EPYC).", "PBE0 single points without and with spin–orbit coupling, in the DFT code, 4 runs (3 to 15 atoms): 4 to 16 s each on 4 vCPUs (AMD EPYC).", "CCSD(T) in a triple-zeta basis, and MP2 in a quadruple-zeta one, in the DFT code, 2 runs (15 atoms): 105 to 120 s each on 16 vCPUs (AMD EPYC).", "CCSD(T) in a triple-zeta basis, and MP2 in a quadruple-zeta one, in the DFT code (3 atoms): 7 s on 4 vCPUs (AMD EPYC).", "CCSD(T) in a triple-zeta basis, and MP2 in a quadruple-zeta one, in the DFT code (12 atoms): 16 s on 8 vCPUs (AMD EPYC).", "search for the saddle point, with the learned potential OrbMol-v2 (15 atoms): 118 s on 4 vCPUs (AMD EPYC).", "PBE0-D3(BJ) saddle search and vibrations, in the DFT code (15 atoms): 264 s on 8 vCPUs (AMD EPYC)."]}